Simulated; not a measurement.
{"what": "the F 1s, Al 2p, Ga 2p and O 1s XPS lines at a defect", "defect": "a vacancy of O", "passivant": "F", "place": "1.3 Å into the amorphous Al₂O₃ from interface 1, amorphous In₃GaZn₂O₈ under amorphous Al₂O₃", "stack": "amorphous Al₂O₃ on amorphous In₃GaZn₂O₈", "series": ["XPS lines: F at the O vacancy of amorphous Al₂O₃ in a stack of amorphous Al₂O₃ on amorphous In₃GaZn₂O₈, by its depth at interface 1, amorphous In₃GaZn₂O₈ under amorphous Al₂O₃", "XPS lines: F, at the vacancy that O101 leaves in a stack of amorphous Al₂O₃ on amorphous InGa₃Zn₂O₈, and in stacks made from the same glass, by the channel's share of In among In and Ga"], "model": "The clean cell has 270 atoms and is 11.0 × 11.0 Å in the plane. It repeats 15 Å of amorphous In₃GaZn₂O₈ and 12 Å of amorphous Al₂O₃, with no vacuum. The periodic stack has 15 Å of amorphous In₃GaZn₂O₈ and 12 Å of amorphous Al₂O₃, with two abrupt interfaces and no hydrogen. Both glasses were melted and quenched together, with walls to keep their cations from mixing, on the learned potential NEP89, and then annealed on the learned potential PET-MAD, while a restraint kept the layers from polarising along the normal. This one was chosen from 8 that r²SCAN relaxed, by their energies, gaps, built-in fields and odd coordinations. It was quenched as InGaZnO₄, and In then replaced half of the Ga, evenly in depth and on the sites with more neighbours. r²SCAN aged it by keeping whichever of 882 local disturbances lowered it, and relaxed its atoms and its period at a fixed area. The glass rearranged on that replacement, with atoms moving by up to 2.1 Å, so a site may have other neighbours than in the InGaZnO₄ stack. It is one model of many possible local structures.", "method": "XPS binding energies by ΔSCF in VASP 6.6.1, with plane waves to 420 eV and PAW potentials, in the screened hybrid HSE06, the meta-GGA r²SCAN and the GGA PBEsol, each self-consistent. A binding energy is the total energy with one core electron taken from one atom, less the ground state's, with the atoms held. The valence electrons relax about the hole. The hole is spherical and has no spin, and the other core electrons are frozen, so there are no multiplets, spin–orbit splittings, satellites or widths. The structures were relaxed beforehand in our DFT code's HSE06. The runs have the one k-point (¼, ¼, ¼). The electron leaves the cell, and the hole's periodic images are removed by this study's own solution of Komsa and Pasquarello's model, with the layers' calculated optical permittivities. That leaves a lone hole at its nearest interface, with the thick layer on each side going on for ever, and with any layer of under 8.5 Å between them as it is. No layer has free carriers. The defect has the lowest form that a search found near its site, from starts that were built by rule or proposed by learned potentials. It's named as it was built, and its bonds show what it became. Only a few of the added and near atoms have a hole. Most near ones were picked for a bond to an added atom or for the largest change of their potential in our DFT code, so they aren't typical. Each charge has the spin that a search for lower electronic states found in our DFT code, and keeps it with the hole. Of the charges that stayed at the defect, those given are up to three that HSE06 has lowest as the Fermi level crosses the upper half of the gap of amorphous In₃GaZn₂O₈, with the one at its top, and the neutral one of a bare O vacancy. None under −4 was tried, and those over +4 only for some impurities and added protons. The defect's own images are removed by that model too, with static permittivities, and its cell is lined up with the clean stack at the far atoms. The PAW files are Al_GW, F, Ga_d, In_d, O and Zn. VASP's warning from BRMIX comes once, as a charged cell's run starts from neutral atoms' densities, and is harmless there. Where mixing didn't settle, a run went on by direct minimisation, and any error from FEXCP is that first try's.", "known_errors": "Against measurements, this study's HSE06 values (r²SCAN's at metals) were off on average by 0.32 eV (28.4%) in 55 shifts of atoms at interfaces or defects (with the right sign in 50 of the 51 of 0.3 eV or more), 0.33 eV (12.1%) in 16 shifts between layers (with the right sign in 16 of the 16 of 0.3 eV or more) and 0.42 eV (42% of a typical shift of 1 eV) in 38 lines counted from another element's or from a metal's Fermi level. Our marks are 25% with nine right signs in ten for each of the first two groups, and 0.5 eV for the third. By those, the first misses. Without GeO₂'s values, whose miss led us to change Ge's PAW file, the first group was 0.29 eV (26.6%) off, and the first misses. 49 more measured values have no calculated one. A measured peak's assignment to a bonding is itself often inferred, and some were measured on another shell, as Ga's and Ge's 3d. Of the shifts in the first two groups, Ga's 6 were 0.39 eV (55%) off, too small; O's 12 were 0.50 eV (32.1%) off. As a test of the frozen core, HSE06's shifts between gas molecules were set against all-electron ΔSCF in PySCF: F 1s was, on average over 9 shifts, 0.05 eV (3%) off, mostly too large; Al 2p was, on average over 2 shifts, 0.15 eV (12%) off; Ga 2p was, on average over 2 shifts, 0.08 eV (5%) too large; O 1s was, on average over 15 shifts, 0.02 eV (1%) off. In r²SCAN, a cell of twice the area moved six shifts in three clean stacks by up to 0.04 eV (4% of a shift of 1 eV), and a 4 × 4 mesh of k-points by up to 0.01. A shift between two layers includes this model's interface dipole. Its error can only be judged from the band offsets, which have the functional's own error too. Over this study's defects the size checks average 0.02, 0.03 and 0.07 eV at charges 0, ±1 and ±2 (about 9, 3 and 6% of the initial-state changes), though far-reaching forms have none. At ±3 and ±4, where few have one, the correction for the defect's images averages 0.4 eV (25%). No higher charge has one, so those are the least sure. ", "notes": ["With the defect in charge +1, 13 bonds beyond the defect's own atoms have formed or broken, so the changes include a rearrangement of the stack."], "conventions": "A shift is positive where the binding energy is higher, and counts from a layer's mean line in the clean stack: Al 2p and O 1s from that of the amorphous Al₂O₃ and Ga 2p and O 1s from that of the amorphous In₃GaZn₂O₈. A mean line is that of the layer's regular inner atoms, with their mean initial state and the mean screening of up to three of them. A shift's initial-state part is that of the core's Kohn–Sham level in the ground state, and its final-state part is the rest, which comes from how the hole is screened. Where both layers have an element, each atom's shift counts from the layer in which it lies. No shift between the two layers is given, since this model's interface dipole is probably far from a real stack's. Each binding energy is calculated as a difference from the same line in a gas, and put on an absolute scale by the measured F 1s at 694.23 eV in HF (as given in Huang, J. Chem. Theory Comput., 20, 7990, 2024), Al 2p at 79.33 eV in Al(C₅H₇O₂)₃ (as given in Schaaf, Lawrence Berkeley Laboratory preprint LBL-4176, 1975, on an old scale that is probably about 0.2 eV low) and O 1s at 539.9 eV in H₂O (as given in Huang, J. Chem. Theory Comput., 20, 7990, 2024). A shift uses no measured value. The valence edge of amorphous In₃GaZn₂O₈ is its bulk's, at the layer's middle in the clean stack, in each functional's own bands, and a crystal's includes spin–orbit coupling. Its distance from this cell's last filled level is our DFT code's, with r²SCAN's for PBEsol. A measurement from the Fermi level is higher by that level's height over the edge. An IAO charge is an atom's charge in our DFT code's intrinsic atomic orbitals, in HSE06, without the hole. Atoms keep their numbers in the clean stack. A depth counts from the plane that divides two layers, which an interface's own atoms can lie on either side of. Interface 1 is amorphous In₃GaZn₂O₈ under amorphous Al₂O₃. Interface 2 is amorphous In₃GaZn₂O₈ over amorphous Al₂O₃. Added atoms follow the last. A change is an atom's binding energy with the defect, less its own in the clean stack. Places in Å count from the defect's centre, with z across the layers. In the model of the images the defect is three Gaussian charges of either sign, at that centre and 4 Å above and below it, which add up to its own and are fitted to the far atoms' levels.", "mean_lines_of_the_clean_stack": [{"line": "Ga 2p", "layer": "amorphous In₃GaZn₂O₈", "inner_atoms": 6, "of_which_a_hole_counts_in_the_mean": 3, "shift_eV": "the zero", "Ga 2p binding energy from the valence edge of amorphous In₃GaZn₂O₈, less that of gaseous GaCl₃ from the vacuum, eV": {"HSE06": -10.93, "r²SCAN": -10.17, "PBEsol": -9.94}, "standard_deviation_of_their_initial_state_shifts_in_PBEsol_eV": 0.24, "slope_of_the_layer's_initial_state_shifts_along_z_in_PBEsol_eV_per_nm": 0.07, "part of the line that is screening by the other layers, in the continuum model, eV": 0.04}, {"line": "O 1s", "layer": "amorphous In₃GaZn₂O₈", "inner_atoms": 47, "of_which_a_hole_counts_in_the_mean": 3, "shift_eV": "the zero", "O 1s binding energy from the valence edge of amorphous In₃GaZn₂O₈, eV": {"HSE06": 527.79, "r²SCAN": 528.61, "PBEsol": 528.94}, "standard_deviation_of_their_initial_state_shifts_in_PBEsol_eV": 0.36, "slope_of_the_layer's_initial_state_shifts_along_z_in_PBEsol_eV_per_nm": 0.07, "part of the line that is screening by the other layers, in the continuum model, eV": 0.03}, {"line": "Al 2p", "layer": "amorphous Al₂O₃", "inner_atoms": 25, "of_which_a_hole_counts_in_the_mean": 3, "shift_eV": "the zero", "Al 2p binding energy on a scale that puts the mean O 1s line of the amorphous Al₂O₃ at 531 eV, eV": {"HSE06": 74.49, "r²SCAN": 74.42, "PBEsol": 74.34}, "standard_deviation_of_their_initial_state_shifts_in_PBEsol_eV": 0.36, "slope_of_the_layer's_initial_state_shifts_along_z_in_PBEsol_eV_per_nm": 0.36, "part of the line that is screening by the other layers, in the continuum model, eV": -0.06}, {"line": "O 1s", "layer": "amorphous Al₂O₃", "inner_atoms": 37, "of_which_a_hole_counts_in_the_mean": 3, "shift_eV": "the zero", "standard_deviation_of_their_initial_state_shifts_in_PBEsol_eV": 0.4, "slope_of_the_layer's_initial_state_shifts_along_z_in_PBEsol_eV_per_nm": 0.36, "part of the line that is screening by the other layers, in the continuum model, eV": -0.06}], "the_same_atoms_in_the_clean_stack": [{"atom": "Al178", "place": "1.7 Å into the amorphous Al₂O₃ from interface 1", "bonds_angstrom": {"O264": 1.739, "O262": 1.764, "O122": 1.784, "O101": 1.793}, "iao_charge": 1.33, "Al 2p shift, eV": {"HSE06": -0.34, "r²SCAN": -0.36, "PBEsol": -0.34}, "parts_of_PBEsol's_shift_eV": {"initial_state": -0.28, "final_state": -0.06}}, {"atom": "Ga11", "place": "0.4 Å into the amorphous In₃GaZn₂O₈ from interface 1", "bonds_angstrom": {"O193": 1.813, "O216": 1.858, "O106": 1.862, "O101": 1.9}, "iao_charge": 1.11, "Ga 2p shift, eV": {"HSE06": -0.07, "r²SCAN": -0.04, "PBEsol": -0.02}, "parts_of_PBEsol's_shift_eV": {"initial_state": -0.2, "final_state": 0.18}}, {"atom": "O137", "place": "3.8 Å into the amorphous Al₂O₃ from interface 1", "bonds_angstrom": {"Al164": 1.744, "Al145": 1.804, "Al184": 1.905}, "bond_angles_degrees": [101, 121, 138], "iao_charge": -0.9, "O 1s shift, eV": {"HSE06": -0.08, "r²SCAN": -0.07, "PBEsol": -0.07}, "parts_of_PBEsol's_shift_eV": {"initial_state": -0.07, "final_state": 0.0}}], "with_the_defect": [{"charge": "+1", "net_spin_moment_mu_B": 0, "Fermi levels at which our DFT code's HSE06 has it lowest of the charges that stayed at the defect, in eV over the valence edge of amorphous In₃GaZn₂O₈ where that layer comes nearest, in a gap of 2.26 eV": [0.0, 2.26], "place": "1.8 Å into the amorphous Al₂O₃ from interface 1", "new_bonds_angstrom": {"Ga11–O264": 1.88, "Zn44–O104": 2.08, "O73–Al151": 1.92, "O134–Al171": 2.01, "O139–Al141": 2.03, "Al164–F271": 1.78, "Al178–O199": 1.91, "Al178–F271": 1.87, "Al190–O211": 1.91}, "broken_bonds_angstrom": {"Zn44–O264": 3.05, "O134–Al179": 2.6, "Al141–O219": 2.75, "Al145–O211": 3.02, "Al150–O199": 3.17, "Al151–O233": 2.68}, "atoms_with_a_hole": [{"atom": "F271", "which": "added", "place": "1.8 Å into the amorphous Al₂O₃ from interface 1", "bonds_angstrom": {"Al164": 1.78, "Al178": 1.868}, "bond_angles_degrees": [132], "iao_charge": -0.48, "F 1s binding energy on a scale that puts the mean O 1s line of the amorphous Al₂O₃ at 531 eV, eV": {"HSE06": 687.17, "r²SCAN": 687.21, "PBEsol": 686.97}}, {"atom": "Al178", "which": "bonded to the added F", "place": "2.2 Å into the amorphous Al₂O₃ from interface 1", "bonds_angstrom": {"O262": 1.755, "O264": 1.82, "O122": 1.822, "F271": 1.868, "O199": 1.914}, "iao_charge": 1.35, "Al 2p shift, eV": {"HSE06": 0.63, "r²SCAN": 0.61, "PBEsol": 0.56}, "parts_of_PBEsol's_shift_eV": {"initial_state": 0.56, "final_state": 0.0}, "change_eV": {"HSE06": 0.97, "r²SCAN": 0.97, "PBEsol": 0.9}, "parts_of_PBEsol's_change_eV": {"initial_state": 0.84, "final_state": 0.06}}, {"atom": "Ga11", "which": "2.5 Å from the defect's centre", "place": "0.5 Å into the amorphous In₃GaZn₂O₈ from interface 1", "bonds_angstrom": {"O193": 1.801, "O264": 1.881, "O106": 1.882, "O216": 1.909}, "iao_charge": 1.12, "Ga 2p shift, eV": {"HSE06": 0.41, "r²SCAN": 0.41, "PBEsol": 0.4}, "parts_of_PBEsol's_shift_eV": {"initial_state": 0.23, "final_state": 0.17}, "change_eV": {"HSE06": 0.48, "r²SCAN": 0.45, "PBEsol": 0.41}, "parts_of_PBEsol's_change_eV": {"initial_state": 0.43, "final_state": -0.02}}, {"atom": "O137", "which": "2.7 Å from the defect's centre", "place": "4.2 Å into the amorphous Al₂O₃ from interface 1", "bonds_angstrom": {"Al145": 1.764, "Al164": 1.775, "Al184": 1.908}, "bond_angles_degrees": [114, 119, 124], "iao_charge": -0.88, "O 1s shift, eV": {"HSE06": 0.83, "r²SCAN": 0.82, "PBEsol": 0.76}, "parts_of_PBEsol's_shift_eV": {"initial_state": 0.73, "final_state": 0.03}, "change_eV": {"HSE06": 0.91, "r²SCAN": 0.89, "PBEsol": 0.83}, "parts_of_PBEsol's_change_eV": {"initial_state": 0.8, "final_state": 0.03}}], "near_atoms_angstrom": {"F271": [0.0, 0.0, 0.0], "Al164": [-0.68, 1.35, 0.94], "Al178": [1.24, -1.33, 0.43], "O264": [1.21, -1.67, -1.36], "Ga11": [1.03, -0.02, -2.25], "O199": [1.42, -0.41, 2.1], "O137": [-1.05, 0.43, 2.4], "O216": [0.48, 1.79, -1.98], "O240": [-2.08, 1.94, 0.04], "O215": [0.55, 2.6, 1.01], "O262": [0.43, -2.73, 1.13], "O61": [-2.97, -0.46, 0.57], "O122": [3.06, -1.22, 0.43], "Zn47": [-1.29, 2.57, -1.86], "Al145": [0.35, 0.08, 3.41], "O106": [2.74, 0.74, -2.05], "O205": [3.05, 1.49, 1.05]}, "PBEsol's initial-state changes of the near atoms' lines, with no hole, eV": {"Al164 2p": 0.87, "Al178 2p": 0.84, "O264 1s": 0.69, "Ga11 2p": 0.43, "O199 1s": 0.41, "O137 1s": 0.8, "O216 1s": 0.51, "O240 1s": 0.5, "O215 1s": 0.33, "O262 1s": 0.3, "O61 1s": 0.08, "O122 1s": 0.2, "Zn47 2p": 0.21, "Al145 2p": 0.22, "O106 1s": 0.46, "O205 1s": 0.19}}], "agreement_of_the_functionals_on_the_changes": {"margin": 0.1, "all methods": {"on_each_atom's_sign": {"agree": 3, "disagree": 0}, "on_each_pair's_order": {"agree": 2, "disagree": 0, "too_close_to_tell": 1}}, "r²SCAN against HSE06": {"on_each_atom's_sign": {"agree": 3, "disagree": 0}, "on_each_pair's_order": {"agree": 2, "disagree": 0, "too_close_to_tell": 1}, "mean_difference": -0.0167, "mean_absolute_difference_as_percent_of_the_mean_size": 2.1, "mean_absolute_difference_in_changes_between_atoms_as_percent_of_their_mean_size": 6.1}, "PBEsol against HSE06": {"on_each_atom's_sign": {"agree": 3, "disagree": 0}, "on_each_pair's_order": {"agree": 2, "disagree": 0, "too_close_to_tell": 1}, "mean_difference": -0.0733, "mean_absolute_difference_as_percent_of_the_mean_size": 9.3, "mean_absolute_difference_in_changes_between_atoms_as_percent_of_their_mean_size": 2.0}}, "median minutes for one hole on 32 CPUs, with each functional starting from the last one's orbitals": {"PBEsol": 5.6, "r²SCAN": 5.5, "HSE06": 52.1}, "run_times": ["single points of the ground state in VASP, in PBEsol, then r²SCAN, then HSE06, 2 runs (270 atoms): 5,378 to 5,388 s each on 32 vCPUs (AMD EPYC).", "single points with a core hole in VASP, in PBEsol, then r²SCAN, then HSE06, 19 runs (270 atoms): 2,311 to 4,992 s each on 32 vCPUs (AMD EPYC, Intel Xeon)."]}